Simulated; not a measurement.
{"formula": "Cs3NaPb4", "space_group": "Cmcm", "property": "electric field gradients and quadrupole couplings", "method": {"name": "r²SCAN", "program": "dft", "known_error": "In our tests on 74 crystals, 83 quadrupole couplings of various elements lay typically 10% from the measured ones, and within 25% four times in five, though small ones can be far off."}, "notes": ["The gradients are for atoms at rest. Vzz is the tensor's principal value of largest size. A coupling is the size of eQVzz/h, for the isotope's tabulated quadrupole moment Q (Stone, IAEA, INDC(NDS)-0833, 2021). A site's number counts its element's sites in the structure's order.", "Spin–orbit coupling is left out, which can move the gradients at and beside Pb. In our tests it moved some heavy elements' by next to nothing, and Bi's in Bi₂Se₃ by over half.", "We haven't compared a gradient at Pb1 and Pb2 with measurement, so the known error doesn't cover it."], "caution": "The crystal's structure or ground state is in some doubt; see the notes after the results.", "structure": {"cell": {"a": 7.416, "b": 17.507, "c": 11.175}, "sites": [["Cs", "4c", 0, 0.2373, 0.25], ["Cs", "8f", 0, 0.3885, 0.5548], ["Na", "4a", 0, 0, 0], ["Pb", "8f", 0, 0.1715, 0.6137], ["Pb", "8g", 0.2179, 0.9528, 0.25]], "relaxed_in": "r²SCAN", "starting_structure": "a measured one from the Crystallography Open Database"}, "values": {"sites": {"Cs1": {"Vzz_1e21_V_per_m2": 2.85, "asymmetry": 0.64, "isotope": "133Cs", "quadrupole_coupling_size_MHz": 0.236, "highest_NQR_line_MHz": 0.048}, "Cs2": {"Vzz_1e21_V_per_m2": -3.29, "asymmetry": 0.27, "isotope": "133Cs", "quadrupole_coupling_size_MHz": 0.273, "highest_NQR_line_MHz": 0.058}, "Na": {"Vzz_1e21_V_per_m2": -1.5, "asymmetry": 0.06, "Vzz_axis": "at 34° to its shortest bond (to Pb)", "isotope": "23Na", "quadrupole_coupling_size_MHz": 3.77, "highest_NQR_line_MHz": 1.89}, "Pb1": {"Vzz_1e21_V_per_m2": 13.0, "asymmetry": 0.52}, "Pb2": {"Vzz_1e21_V_per_m2": 20.8, "asymmetry": 0.63}}}, "ground_state": {"method": "r²SCAN", "program": "dft", "energy_above_hull_meV_per_atom": 0, "magnetic_order": "none"}, "notes_on_the_results": {"notes": ["Among the atoms of Na, Vzz lies along 2 different directions.", "The remaining notes are on the crystal's structure and ground state.", "Spin–orbit coupling narrows the gap in r²SCAN little, if at all. In our tests on such compounds of Pb, Bi or Po, that gap was typically 20 to 30% narrower than HSE06's, which may itself be too wide."]}, "run_times": {"this_property": ["r²SCAN single point with electric field gradients (16 atoms, 72 k-points): 35 s on 4 vCPUs (AMD EPYC)."]}}